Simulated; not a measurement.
{"formula": "HgRh2Se4", "space_group": "Fd-3m", "property": "spin–orbit splittings at the band edges", "method": {"name": "r²SCAN with spin–orbit coupling", "program": "dft", "known_error": "In our tests on 11 semiconductors with no atom heavier than tellurium, r²SCAN's split-off energies were typically 5% under the measured ones (in Carrier and Wei, arXiv:cond-mat/0403409), while its gaps are usually too narrow, and its spin splittings have had only one test against measurement (Sakano et al., arXiv:1205.3005)."}, "notes": ["The bands, and so the gap, were made self-consistent with spin–orbit coupling, with no atom moved.", "The crystal has an inversion, which with time reversal keeps every level twofold, so no band's spins are split.", "Coordinates of k are in the reciprocal axes of the conventional cell."], "caution": "The crystal's structure or ground state is in some doubt; see the notes after the results.", "values": {"r²SCAN_gap_without_the_coupling_eV": 0.41, "r²SCAN_gap_with_the_coupling_eV": 0.32, "valence_top_at": "near k = (0.5, 0, 0)", "conduction_bottom_at": "near k = (0.79, 0, 0)", "valence_spin_splitting_meV": 0, "valence_spin_splitting_coefficient_α_eV_Å": 0, "conduction_spin_splitting_meV": 0, "conduction_spin_splitting_coefficient_α_eV_Å": 0}, "structure": {"origin_choice": 2, "cell": {"a": 10.717}, "sites": [["Hg", "8a", 0.125, 0.125, 0.125], ["Rh", "16d", 0.5, 0.5, 0.5], ["Se", "32e", 0.268, 0.268, 0.268]], "relaxed_in": "r²SCAN", "starting_structure": "a calculated one, made by putting other elements into a structure from the Materials Project or the Crystallography Open Database and relaxing it with the learned potential PET-OMat"}, "ground_state": {"method": "r²SCAN", "program": "dft", "energy_above_hull_meV_per_atom": 2, "magnetic_order": "none"}, "notes_on_the_results": {"notes": ["Without the coupling, neither edge is a threefold level that lies clear of the other bands, so no split-off energy is given.", "The remaining notes are on the crystal's structure and ground state.", "In r²SCAN, a gap as narrow as this crystal's is often half the real one, or less."]}, "run_times": {"this_property": ["r²SCAN+SOC single point with band energies (14 atoms, 4×4×4 k-mesh, with a search for the band edges over many further k-points): 13 s on 16 vCPUs (Intel Xeon)."]}}